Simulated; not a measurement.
{"formula": "Cr3IrN", "space_group": "Pm-3m", "property": "surface energy and work function", "of": {"face": "(1 1 0)", "termination": "half a plane of Cr, with CrIrN at 1.37 Å beneath it as cut"}, "method": {"name": "r²SCAN on a slab", "program": "dft", "known_error": "In our r²SCAN tests on four faces of Fe and Ni, work functions were 0.25 to 1.0 eV too low, and Fe's mean surface energy matched measurement; other magnets' are untested."}, "notes": ["The slab was started in the crystal's magnetic order, and no other was tried at the face.", "The surface stress is rough: in our test on one face of a metal, it went from 0.8 to 1.9 N/m with the mesh and the thickness.", "The moments are sizes, for each element's outermost atoms, however deep those lie. Each is within a sphere whose radius is about 0.4 of its atom's shortest bond, so a change in that bond at the face changes the value by that alone.", "The cut leaves half of one plane on each side, and a face that ends in a whole plane can have very different values.", "The cut breaks 37.5 Cr–Cr (2.74 to 2.75 Å), 28.1 Cr–Ir (2.74 to 2.75 Å) and 9.4 Cr–N (1.94 Å) bonds per nm², for the two new faces together.", "The slab is bare and stoichiometric. A learned potential (PET-OMat) chose its cut and starting positions, from which r²SCAN relaxed it, with its middle held. A reconstruction may have been missed, and no other thickness was tried.", "The values leave out spin–orbit coupling.", "The remaining notes are on the crystal's structure and ground state.", "r²SCAN can give a metal moments that are too large, or that the real one lacks, and can choose the wrong order.", "r²SCAN puts the magnetic metals Cr, Fe and Co too low in energy beside many of their compounds, so this crystal's energy above the hull may be too high."], "caution": "The crystal's structure or ground state is in some doubt; see the notes after the results.", "structure": {"cell": {"a": 3.881}, "sites": [["Cr", "3c", 0, 0.5, 0.5], ["Ir", "1a", 0, 0, 0], ["N", "1b", 0.5, 0.5, 0.5]], "relaxed_in": "r²SCAN", "starting_structure": "a calculated one from the Materials Project", "slab": {"atoms": 40, "thickness_A": 11.0, "surface_cell": {"a": 5.48, "b": 7.78, "gamma": 90.0}}}, "values": {"surface_energy_J_per_m2": 2.51, "work_function_eV": 3.86, "tensile_surface_stress_averaged_over_directions_N_per_m": 0.2, "outer_atoms_move_out_from_slab_middle_A": {"Cr": -0.24}, "moment_within_spheres_of_topmost_atoms_μB": {"Cr": 2.58}, "their_moment_within_spheres_in_the_crystal_μB": {"Cr": 1.8}}, "ground_state": {"method": "r²SCAN", "program": "dft", "energy_above_hull_meV_per_atom": 94, "magnetic_order": "ferrimagnetic"}, "notes_on_the_results": {"notes": ["Another cut of this face gives 2.51 J/m², as the mean of its two sides.", "The remaining notes are on the crystal's structure and ground state.", "A non-collinear magnetic order, of which none was calculated, is likely to be lower.", "In its magnetic order, a distortion strains the crystal by up to 0.2%, which is averaged out in the structure that is given."]}, "run_times": {"this_property": ["The learned potential PET-OMat, first guess at the structure, which DFT may not use (5 atoms): 10 s on 4 vCPUs (AMD EPYC).", "The learned potential PET-OMat, screening and relaxations of candidate slabs, 3 runs (at most 96 atoms): from 48 s (1 face) to 3.6 min (7 faces) on 16 vCPUs (AMD EPYC), summing to 5.2 min.", "r²SCAN relaxation in a fixed cell (15 atoms, 100 k-points, spin-polarised, cell with vacuum, 5 steps): 5 s on one H100 GPU.", "r²SCAN single point, 3 runs (spin-polarised): from 40 s (5 atoms, 3,332 k-points) to 4.5 min (15 atoms, 196 k-points, cell with vacuum) on 4 vCPUs, summing to 6.1 min.", "r²SCAN single point (10 atoms, 1,740 k-points, spin-polarised): 5 s on one H100 GPU.", "r²SCAN relaxation in a fixed cell, 4 runs (spin-polarised, cell with vacuum): from 50 s (20 atoms, 70 k-points, 6 steps) to 3.2 min (50 atoms, 28 k-points, 8 steps) on 16 vCPUs (AMD EPYC), summing to 7.3 min.", "r²SCAN single point, 4 runs (spin-polarised, cell with vacuum): from 52 s (25 atoms, 100 k-points) to 3.2 min (50 atoms, 60 k-points) on 16 vCPUs (AMD EPYC), summing to 6.8 min.", "r²SCAN single point, 2 runs (5 atoms, spin-polarised): 59 s (3,360 k-points) and 90 s (2,900 k-points) on 4 vCPUs (AMD EPYC).", "Together these used 5.7 vCPU-hours and 10 s of an H100.", "These runs were for 5 cuts of its faces together."]}}